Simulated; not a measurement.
{"formula": "Bi2MgO6", "space_group": "P4_2/mnm", "property": "point defect", "of": {"defect": "Cl on O's site", "site": ["O", "4f", 0.3035, 0.3035, 0]}, "method": {"name": "r²SCAN supercell at one k-point, searched from several starting structures in PBEsol, relaxed in VASP, given its energies by single points in our DFT code, corrected for its size, and set against HSE06's band edges", "program": "VASP 6.6.1 for the supercells' structures, with our DFT code for their energies, our DFT code for the band edges and the permittivity, and pydefect 0.10.1 for the correction", "known_error": "Twenty donors' levels were 0.15 eV from measured ones on average, but the seven deeper than 0.1 eV were 0.4 off and the worst 1.4; formation energies were 0.5 eV off for Schottky and Frenkel pairs, nearly all in halides, and a like calculation of neutral oxygen vacancies was 0.8 eV off. All those tests but the oxygen vacancies' had VASP's energies for the supercells, and not our DFT code's. The cells weren't relaxed again in our DFT code, which would usually change the energies only slightly."}, "notes": ["The values leave out spin–orbit coupling.", "The remaining notes are on the crystal's structure and ground state.", "The ground state's two gaps alone don't show whether spin–orbit coupling has inverted the bands."], "caution": "Some of these results are doubtful; see the notes after them.", "structure": {"cell": {"a": 4.843, "c": 9.762}, "sites": [["Bi", "4e", 0, 0, 0.333], ["Mg", "2a", 0, 0, 0], ["O", "4f", 0.3035, 0.3035, 0], ["O", "8j", 0.3075, 0.3075, 0.3344]], "relaxed_in": "r²SCAN", "starting_structure": "a calculated one from the Materials Project"}, "values": {"host_band_gap_eV": 1.04, "stable_charges": [1, 0], "further_charges_may_be_stable": true, "transition_levels": [{"charges": "+1/0", "above_valence_band_eV": null, "below_conduction_band_eV": null}], "formation_energy_with_fermi_level_at_valence_band_top_eV": {"+1": 1.15, "0": null}, "formation_energy_with_fermi_level_in_mid_gap_eV": 1.66, "growth_for_these_energies": {"chemical_potentials_from_elements_at_0_K_eV": {"Cl": -1.2, "O": 0.0}, "in_equilibrium_with": ["the phases into which the crystal would decompose, in its place", "Cl₂ gas at 1000 K and 1 bar", "solid BiO₂ from the Materials Project", "solid Bi₂Mg₄O₉ from Alexandria"]}}, "ground_state": {"method": "r²SCAN", "program": "our DFT code", "energy_above_hull_meV_per_atom": 14, "magnetic_order": "none"}, "notes_on_the_results": {"notes": ["Charges from +1 to −1 were calculated, in a supercell of 72 atoms whose images lie 9.7 Å apart. There, at one mean-value k-point, away from Γ, VASP relaxed nine defect structures with PBEsol, and then, with r²SCAN, the best at each charge that the defect held. A relaxation stops, often at its first step in the second functional, once it is predicted to gain under 4 meV more in the first or 8 meV in the second, and that gain is counted. One that runs out of steps may have up to 50 meV left. The size correction (after Kumagai and Oba) uses a static permittivity of 12.0 to 16.0 by axis, from our DFT code's perturbation theory with r²SCAN. That functional gives this crystal a direct gap of only 0.10 eV, so the permittivity is a rough one, from a coarse k-mesh that avoids the points of high symmetry. Of two sites it is on the one that is lowest at a charge of +1, by 0.18 eV in PBEsol. Its other charges were started only there, and on another site its levels may differ.", "Aligned by the mean electrostatic potential, HSE06's valence-band top lies 0.90 eV below r²SCAN's, and its conduction-band bottom 0.11 eV above r²SCAN's, whose gap is 0.03 eV with the supercell's settings. Since its bands meet or nearly do, r²SCAN's edges needn't be the same states as HSE06's, so whatever rests on them is rough. Unless it is said below, a deep level stays put while those edges move, so its depth changes by that edge's shift.", "The formation energies and levels are from single points in our DFT code with r²SCAN, at the same k-point, on the structures that VASP relaxed: the perfect cell's and the defect's at a charge of +1. The elements' energies are our DFT code's too, as the chemical potentials are. The structures, the spins, the orbitals that decide which states count and the band masses are VASP's. So are r²SCAN's own gap and band edges above.", "The level (+1/0) isn't settled: at a charge of 0, not every starting structure settled in the search for a distortion that traps its electron. It isn't known whether the defect can turn negative.", "At a charge of +1, it has 1 Mg at 2.29 Å and 2 Bi at 2.49 Å, where O had 1 Mg at 2.08 Å and 2 Bi at 2.11 Å.", "By these energies the crystal can't form from O₂ at 1000 K and 1 bar (−1.10 eV for O), so, of the growths that its competing phases allow, the one that needs the least of that gas is taken, whether or not it is the best. These energies put the crystal 11 meV per atom above its competing phases of other formulas, which is within the functional's error, so it is taken as level with them, which narrows the chemical potentials' range or fixes them.", "At a charge of −1 the extra electrons spread widely from each of the search's usual starting structures that settled in PBEsol, whose conduction band lies too low. So four distorted starting structures were relaxed again at a k-point where that band lies 0.83 eV higher. None gave a settled structure with those electrons localised in the gap. A DX centre isn't ruled out.", "These further numbers aren't settled. With a calculated band mass of 0.18 free-electron masses, a hydrogen-like model would bind the electron at a charge of 0 by roughly 0.012 eV.", "These numbers aren't settled, and are only for information. With the Fermi level at the valence-band top, the formation energy came out at 2.17 eV or less at a charge of 0. A bound isn't a run's energy, but that of the next charge with a weakly bound carrier added.", "With so narrow a gap in r²SCAN the bands are far from parabolic, so the band mass is rough, and so is a shallow level's depth. Only the nearest neighbours are listed, so longer bonds may be left out.", "The remaining notes are on the crystal's structure and ground state.", "In r²SCAN, a gap as narrow as this crystal's is often half the real one, or less."]}, "run_times": {"this_property": ["Our DFT code, HSE06 single point (18 atoms, 64 k-points): 32 s on 16 vCPUs (AMD EPYC).", "Our DFT code, r²SCAN single point with band energies (18 atoms, 72 k-points, bands at 4 k-points): 19 s on 4 vCPUs (Intel Xeon).", "Our DFT code, r²SCAN DFPT permittivity and Born charges with their ground state (18 atoms, 75 k-points): 2.5 min on 16 vCPUs (AMD EPYC).", "Our DFT code, r²SCAN DFPT Γ-point phonons with their ground state (18 atoms, 75 k-points): 15 min on 16 vCPUs (AMD EPYC).", "pydefect, finite-size charge corrections, 8 runs: 2 to 3 s each on 4 vCPUs, summing to 20 s.", "Our DFT code, r²SCAN single point, 2 runs (72 atoms, 1 k-point): 27 s (charged cell) and 56 s on 4 vCPUs (Intel Xeon).", "Its runs, timed or not, include those on the perfect crystal, and any on an element, but not those behind its hull of competing phases."]}}